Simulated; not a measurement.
{"material": "amorphous Sb₄₇Se₅₃", "nominal_atomic_percent": {"Sb": 47.0, "Se": 53.0}, "how_its_cells_were_made": "A learned potential (a NEP) cooled 6 melts of about 100 atoms (starting temperature 1200 K) at 0.7 K/ps, under 0.3 GPa, and another, PET-MAD, annealed them. VASP, in r²SCAN+rVV10 without spin, then relaxed each glass's atoms and volume at 0 K. The melts were cooled under a load, which was chosen to bring six trial glasses near their measured densities. So fast a quench leaves more disorder than a real glass has, and the composition may really crystallise or unmix.", "remarks": ["Some of these results are doubtful; see the notes after them."], "cell": "Number 3 of 5. One cell's values scatter about the glass's.", "atoms_in_the_cell": {"Sb": 46, "Se": 52}, "structure": {"method": "A learned potential's quench, last relaxed in r²SCAN+rVV10 by our DFT code.", "cubic_cell_side_angstrom": 14.441, "positions_angstrom": {"Sb": [[3.12, 1.44, 11.33], [4.48, 4.44, 0.2], [6.27, 6.97, 3.02], [2.44, 5.47, 3.42], [8.67, 9.62, 1.82], [8.23, 10.3, 13.51], [10.84, 8.19, 6.78], [0.9, 9.72, 9.77], [3.24, 13.12, 13.96], [11.51, 4.97, 13.3], [11.14, 11.09, 1.95], [9.65, 1.06, 6.15], [5.02, 3.33, 7.58], [0.5, 6.86, 6.74], [9.61, 7.91, 12.65], [8.86, 4.68, 7.12], [5.33, 2.44, 3.62], [4.09, 12.03, 8.9], [6.81, 12.07, 9.96], [14.15, 12.52, 4.22], [13.97, 13.89, 9.89], [10.08, 5.6, 3.04], [13.25, 7.82, 2.66], [0.76, 0.09, 6.04], [13.3, 8.03, 11.14], [8.11, 0.95, 11.55], [13.16, 3.26, 5.63], [7.84, 9.98, 5.7], [4.0, 9.01, 5.72], [0.62, 3.04, 14.14], [5.65, 9.12, 13.87], [11.62, 11.79, 11.89], [10.46, 6.34, 9.06], [12.26, 11.73, 6.28], [4.13, 12.66, 3.78], [12.55, 0.33, 3.21], [5.98, 13.95, 7.8], [4.93, 8.88, 11.05], [11.91, 2.75, 9.78], [7.54, 12.24, 2.52], [7.17, 5.42, 11.45], [11.69, 1.18, 13.48], [7.99, 2.0, 0.95], [0.93, 11.62, 0.44], [1.37, 7.7, 14.12], [2.7, 4.54, 8.98]], "Se": [[12.86, 1.03, 7.03], [11.31, 13.42, 9.9], [11.31, 3.14, 0.73], [1.07, 0.78, 12.92], [9.52, 2.36, 8.48], [1.78, 4.52, 6.52], [13.67, 4.05, 12.12], [10.7, 2.95, 4.69], [6.76, 2.56, 13.14], [2.76, 13.32, 10.79], [0.14, 1.99, 3.75], [13.55, 9.01, 13.54], [1.64, 2.19, 9.33], [8.44, 6.79, 4.72], [7.04, 4.09, 2.19], [6.3, 13.61, 11.97], [5.58, 1.54, 9.42], [2.06, 9.52, 1.44], [3.7, 0.42, 4.96], [13.17, 9.4, 7.21], [6.59, 5.29, 8.27], [9.45, 14.29, 13.53], [3.74, 6.7, 1.43], [5.86, 9.75, 7.44], [7.39, 12.48, 5.13], [2.12, 13.4, 2.03], [1.28, 7.82, 4.43], [4.7, 6.31, 11.68], [12.31, 6.13, 4.41], [2.31, 7.92, 8.32], [2.45, 4.41, 12.94], [6.07, 0.55, 2.0], [9.91, 13.34, 2.33], [11.01, 10.19, 4.37], [3.17, 2.94, 1.88], [7.36, 2.14, 5.77], [5.18, 11.53, 0.31], [12.58, 4.82, 8.37], [10.95, 7.39, 1.3], [2.56, 9.6, 11.85], [0.1, 5.96, 1.32], [10.1, 3.73, 11.45], [8.15, 6.04, 13.83], [11.32, 9.58, 10.51], [8.1, 7.71, 10.47], [13.07, 14.17, 0.72], [0.29, 12.49, 7.85], [4.76, 5.71, 4.75], [2.69, 11.28, 5.44], [5.44, 9.42, 3.56], [9.42, 10.14, 7.79], [14.2, 11.95, 11.64]]}}, "density": {"method": "The volume that VASP's r²SCAN+rVV10 gave after the learned potential's quench.", "known_error": "It was about 4% under the measured density in 32 chalcogenide glasses and films.", "g_per_cm3": 5.35}, "thermal_conductivity": {"method": "Calculated by the harmonic theory of Allen and Feldman, in r²SCAN+rVV10 without spin, by our plane-wave PAW DFT code. That relaxed the cell's atoms again at its volume, to 0.003 eV/Å, and found its force constants by perturbation theory, at 300 eV and Γ. They were interpolated to 4×4×4 wavevectors, with the long-ranged forces of the Born charges. A mode's diffusivity sums its couplings to the others by the heat flux, and we gave that sum's delta function a Gaussian's standard deviation of 0.32 meV, which is four spacings of the lower half of the modes. The modes have Bose–Einstein statistics, and the structure is frozen at every temperature. Anharmonicity, the long free paths of sound waves, any electrons' heat and a film's interfaces are left out.", "known_error": "It usually reads low, and it failed its check on changes. For about 35 chalcogenide glasses and films at room temperature, it gave a median of about 0.75 of the measured value, and 0.6 to 1.15 for eight in ten. Most bulk selenides read about 0.7, as did Ge₂Sb₂Te₅, the best-measured film, while one laboratory's films and two Te-rich glasses mostly read high. It followed the changes among bulk Ge–Ga–Se glasses, but among like tellurides it did worse than assuming none. Other temperatures are unchecked, and many such glasses soften or crystallise below 600 K.", "at_300_k_w_per_m_k": 0.179, "along_x_y_and_z_at_300_k_w_per_m_k": [0.194, 0.173, 0.169], "by_temperature_w_per_m_k": {"100 K": 0.159, "150 K": 0.17, "200 K": 0.175, "250 K": 0.177, "300 K": 0.179, "400 K": 0.18, "500 K": 0.181, "600 K": 0.181}}, "dielectric_response": {"method": "Perturbation theory in r²SCAN+rVV10 by our DFT code, on one shifted k-point, with the ions' part from the harmonic modes at Γ. One soft mode can dominate that part in a cell.", "known_error": "These weren't checked against measurements, and defect levels in a quenched cell's gap can inflate them. In 99 chalcogenide cells the electronic constant was a median 6% above that of a method in VASP, and the static one 9%. In this cell, the program warned that the k-points may be too few for this response.", "electronic_dielectric_constant": 12.1, "static_dielectric_constant": 34.9, "mean_born_charges_e": {"Sb": 2.63, "Se": -2.33}}, "notes_on_the_results": {"remarks": ["1 of the 6 melts ended with crystallites or stacked layers, and is left out."]}, "run_times": ["r²SCAN+rVV10 relaxation, perturbation theory with a field and Allen–Feldman sums in our DFT code (98 atoms): 991 s on 16 vCPUs (AMD EPYC)."]}